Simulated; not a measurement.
{"formula": "Ti6Ni16Si7", "space_group": "Fm-3m", "property": "optical response and colour of a metal", "method": {"name": "r²SCAN", "program": "dft", "known_error": "In our tests on 21 metals, its reflectance near 633 nm missed the measured one by 4 percentage points in the median, but by 19 to 28 in copper, TiN and AuAl₂, and in an earlier test by 38 in VN."}, "notes": ["The spectrum is that of independent particles, without local fields or spin–orbit coupling. The free electrons' damping isn't calculated, but taken as 0.1 eV. The transitions between bands are smeared by 0.1 eV, and their lifetimes, which would smooth peaks and dips, are left out.", "A reflectance is a flat surface's at normal incidence, and the colour is that of its mirror reflection in daylight. They and ε are means over polarisations. The film is free-standing and has that mean ε, and the sunlight is AM1.5G. The sphere is far smaller than the wavelength, and a value for a range is a mean over photon energy. The dip is the lowest clear local minimum from 390 to 750 nm, and its place is only rough.", "The lowest plasmon is taken as the first energy at which ε₁ rises through zero with an ε₂ under 2, or under 5 if that zero is sharp. The strongest peak of energy loss can lie far higher. Over 8 eV ε₁ often grazes zero, so the plasmon can be many eV wide, and another zero could have counted. Its energy hasn't been tested against measurement."], "values": {"unscreened_plasma_energy_of_free_electrons_eV": 1.95, "lowest_plasmon_eV": 19.81, "interband_onset_eV": null, "reflectance_percent": {"450 nm": 51, "550 nm": 55, "633 nm": 57, "650 nm": 56}, "permittivity_at_633_nm": {"ε1": 0.25, "ε2": 24}, "dip_in_reflectance": {"wavelength_nm": 430, "reflectance_percent": 50}, "interband_ε2": {"0.5 eV": 103, "0.75 eV": 64, "1 eV": 38, "1.25 eV": 27, "1.5 eV": 32, "2 eV": 24, "3 eV": 16, "5 eV": 7.5}, "colour_CIELAB": {"L*": 79, "a*": 1, "b*": 3, "C*": 3}, "sunlight_absorbed_by_an_opaque_piece_percent": 41, "daylight_through_a_10_nm_film_percent": 21, "absorption_of_a_small_sphere_in_water_um2_per_um3": {"400 to 700 nm": 14, "700 to 1350 nm": 4.7}, "mean_interband_ε2_from_800_to_2500_nm": 45}, "structure": {"cell": {"a": 11.086}, "sites": [["Ti", "24e", 0.2978, 0, 0], ["Ni", "32f", 0.1178, 0.1178, 0.1178], ["Ni", "32f", 0.3339, 0.3339, 0.3339], ["Si", "4a", 0, 0, 0], ["Si", "24d", 0, 0.25, 0.25]], "relaxed_in": "r²SCAN", "starting_structure": "a calculated one from the Materials Project"}, "ground_state": {"method": "r²SCAN", "program": "dft", "energy_above_hull_meV_per_atom": 0, "magnetic_order": "none"}, "notes_on_the_results": {"notes": ["The mean ε₁ first rises through zero at 1.26 eV, but with an ε₂ of 26 that is too damped to count as a plasmon. The lowest zero that is sharp, or has little loss, is the plasmon at 19.81 eV.", "The mean ε₂ of the transitions between bands is already over 1 at 0.3 eV, the lowest energy that is looked at, so no onset is given. A clear window, in which it stays under 1 just above the plasmon, is looked for only where the plasmon lies under 5 eV.", "The absorption of a small sphere of it in water has no strong, clear peak between 0.5 and 5 eV, but rises to 59 μm² per μm³ by 5 eV. The sphere's plasmon needs ε₁ near −3.5 and a small ε₂."]}, "run_times": {"this_property": ["r²SCAN single point with independent-particle optics (29 atoms, 6×6×6 k-mesh, 220 empty bands): 29 min on 16 vCPUs (AMD EPYC)."]}}